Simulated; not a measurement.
{"formula": "CaMoSiO5", "space_group": "C2/c", "property": "refractive index and optical absorption", "method": {"name": "r²SCAN+U by independent particles, moved to HSE06's gap, without excitons, local fields, phonons or spin–orbit coupling", "program": "dft", "known_error": "We have no test on magnets, and in our tests on 54 other crystals with direct gaps over 1.2 eV, it missed the refractive index measured below the gap by 3% on average."}, "notes": ["Those differ slightly, which adds to the error of any difference between the runs, and can by itself fail a check.", "In a magnet one shift for all transitions is crude, and those within an ion's own shell, which colour many such crystals, are missing.", "The onsets share the error of HSE06's gap. In our one test on a magnet of a 4d or 5d metal HSE06's gap was about 2 eV wider than the measured one, and in 44 magnetic insulators of 3d metals it missed by 0.7 eV on average.", "The remaining notes are on the crystal's structure and ground state.", "The gap in r²SCAN+U may be too narrow, but a U on Mo or W can also open a gap in a crystal that is really a metal.", "r²SCAN+U can choose the wrong magnetic order, or give one to a crystal that really has none."], "caution": "Some of these results are doubtful; see the notes after them.", "structure": {"cell": {"a": 6.664, "b": 8.866, "c": 7.207, "beta": 114.07}, "sites": [["Ca", "4e", 0, 0.3335, 0.25], ["Mo", "4a", 0, 0, 0], ["Si", "4e", 0, 0.681, 0.25], ["O", "4e", 0, 0.0755, 0.25], ["O", "8f", 0.109, 0.2167, 0.6261], ["O", "8f", 0.1786, 0.4346, 0.9099]], "relaxed_in": "r²SCAN+U (U = 2.7 eV on Mo)", "starting_structure": "a calculated one from the Alexandria database"}, "values": {"refractive_index_at_long_wavelengths": 2.18, "electronic_permittivity": 4.87, "refractive_index_at_589_nm": 1.66, "refractive_index_at_589_nm_by_polarisation": {"along c": 1.09, "along b": 1.94, "perpendicular to the bc plane": 1.96}, "birefringence_at_long_wavelengths": 0.784, "birefringence_at_589_nm": 0.871, "abbe_number": null, "onset_of_direct_absorption_at_1_per_μm_eV": 1.53, "onset_above_band_gap_eV": 0.35, "onset_of_direct_absorption_at_10_per_μm_eV": 1.55, "direct_absorption_at_589_nm_per_μm": 9.3, "efficiency_of_an_ideal_solar_cell_0.5_μm_thick_by_direct_absorption_percent": 21.7}, "ground_state": {"method": "r²SCAN+U", "program": "dft", "energy_above_hull_meV_per_atom": 18, "magnetic_order": "antiferromagnetic"}, "notes_on_the_results": {"notes": ["Every transition is moved up by 0.28 eV, which makes the least direct gap 1.53 eV, as in HSE06. The band gap in HSE06 is 1.18 eV, and without phonons nothing is absorbed between the two.", "The transition across r²SCAN+U's least direct gap is weak: its Kane energy 2|p|²/m is 0.69 eV, as a mean over polarisations. No transition at that point up to 3.0 eV higher has a mean Kane energy of 1 eV. But absorption is strong just above that gap, so the transition across the least direct gap doesn't describe the edge.", "Some polarisation reaches 1 per μm at 1.53 eV, and at 1.71 eV all of them do, a spread of 0.18 eV. The first polarisation lies along c and the last along b, 90° apart.", "Up to 9 eV, the mean ε₂, smoothed, has peaks of 7.3 at 1.6 eV, 1.2 at 4.1 eV, 1.9 at 5.5 eV and 2.5 at 6.2 eV.", "Light of 589 nm lies above the direct gap, so the index there is the real part of a complex one, which we haven't tested and which can change fast with the wavelength. The mean index rises by 0.0044 from 656 to 486 nm, for an Abbe number of 151.8, which doesn't count, since the crystal absorbs at or near those wavelengths.", "The mean indices, the absorption, its onsets and the efficiency are from n and k averaged over the three principal polarisations, whose permittivities are the eigenvalues of the complex tensor. The electronic permittivity is the mean of those eigenvalues in the static limit, and so needn't be the mean index squared. At 589 nm the three polarisations have indices of 1.09, 1.94 and 1.96, and coefficients 4πk/λ of 27, 0.54 and 0.03 per μm. The onsets that are given for single polarisations are for linear ones, which needn't be these. Where the polarisations differ much, a real film or powder can be far from their mean, depending on its grains' size and orientation. Strong transitions at lower photon energies push at least one polarisation's ε₁ near or below zero there. Local fields and those transitions' lifetimes would move and weaken that resonance, so the values at this wavelength are only rough.", "Sunlight (AM1.5G) offers 40.8 mA/cm² above the band gap of 1.18 eV, of which a film 500 nm thick on a mirror, with no reflection at its front, absorbs 26.8 by direct transitions. With only the radiative loss of a perfect absorber with that gap, a film's efficiency would be 21.7%. With so indirect a gap a real film also absorbs with a phonon's help, as silicon does, and could be far more efficient.", "HSE06 can hold up moments and open a false gap in a compound of a 4d or 5d metal that is really a metal, as many ruthenates and molybdates are."]}, "run_times": {"this_property": ["HSE06 single point with band energies (32 atoms, 24 k-points, bands at 9 k-points, spin-polarised): 1.7 min on 16 vCPUs (AMD EPYC).", "PBEsol+U single point, 2 runs (32 atoms, 8 k-points, spin-polarised): 16 to 17 s each on 4 vCPUs (AMD EPYC).", "PBEsol+U search for the lowest filling of the orbitals (32 atoms, 8 k-points, spin-polarised, light settings): 1.8 min on 4 vCPUs (AMD EPYC).", "HSE06 single point with band energies (32 atoms, 24 k-points, bands at 9 k-points, spin-polarised): 11 min on 16 vCPUs (AMD EPYC).", "r²SCAN+U single point with independent-particle optics, 2 runs (32 atoms, 120 k-points, spin-polarised): 39 s (1 k-point for the optics, 80 empty bands) and 44 min (128 empty bands) on 16 vCPUs (AMD EPYC).", "Together these used 15 vCPU-hours."]}}